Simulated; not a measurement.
{"material": "amorphous SiO₂/largely crystalline HfO₂ with an oxide layer of 50% Ga and 50% In", "family": "dipole layers between amorphous silica and largely crystalline hafnia", "design": {"dopant": "Ga", "codopant": "In", "share": 50}, "added_cations_1e14_per_cm2": {"Ga": 3.63, "In": 3.63}, "method": "Learned potentials made this structure. NEP89 quenched the two films, and PET-MAD relaxed them, and then, with every mass set to 25 u, melted the middle of the stack at 5000 K, held it at 3200 K for 4.5 ps, cooled it to 1400 K in 9 ps and then to 100 K, and relaxed it. r²SCAN at 500 eV (PAW, Γ point, dipole correction) then relaxed it for up to 12 steps, towards 0.12 eV/Å. Atoms tagged 0 stayed where the potentials put them, and those tagged 2 moved as one body. The undoped stacks' and crystalline oxides' values were calculated beforehand in the DFT code, with the same PAW files. A threshold shift is the vacuum step of a blank, which is the same stack with a layer of HfO₂, less this stack's.", "check_against_measurements": "This method missed its check: for six elements, differences between mean shifts were 0.32 V off, where 0.25 was allowed and predicting no change gives 0.44. That supports a large change's direction, and not its size. The other quantities are unchecked. No measured shift was compared for Ga. No measured shift was compared for In.", "limits": "There is no silicon channel, gate metal or fixed charge, and the layer was put at the interface by hand. The potentials have no explicit long-range electrostatics. PET-MAD's energies favour large dipoles more than r²SCAN's do, so it probably exaggerates differences between layers. The slab's free faces can set its gap. The melt's height is fixed by an assumed volume for each oxide, which the added thickness mostly repeats.", "note": "This is one small glass. Its step scatters from glass to glass by 0.6 to 1.2 V, depending on the layer, so only the mean of many is a prediction. A state's shares are as the DFT code divides it among the atoms, and another division would give other shares.", "zero_of_the_shifts": "The blank only adds HfO₂ to HfO₂, which should shift nothing, yet its vacuum step lies 0.26 ± 0.05 V from that of the stack with no layer, for an unknown cause. So the zero of these shifts is unsure by about that much, and those from the blank were mostly more negative than the measured ones. This layer's mean shift is negative from the blank and positive from the stack with no layer, so the calculation doesn't show which way it moves a threshold.", "threshold_shift_of_all_cells_V": {"mean": -0.091, "standard_error": 0.069, "cells": 128, "mean_from_the_stack_with_no_layer": 0.173}, "r2SCAN": {"vacuum_step_hafnia_less_silica_eV": -1.136, "slab_gap_eV": 2.869, "highest_filled_state_shares": {"O": 0.96, "Si": 0.0, "Hf": 0.04, "In": 0.0, "Ga": 0.01}, "lowest_empty_state_shares": {"O": 0.51, "Si": 0.01, "Hf": 0.05, "In": 0.4, "Ga": 0.03}, "threshold_shift_V": 0.589, "largest_force_left_eV_per_angstrom": 0.075, "dopants": {"Ga": {"effective_coordination_number": 4.06, "oxygen_bond_angstrom": 1.87, "share_of_its_oxygens_on_Si": 0.44, "share_of_its_oxygens_on_Hf": 0.44}, "In": {"effective_coordination_number": 4.53, "oxygen_bond_angstrom": 2.128, "share_of_its_oxygens_on_Si": 0.29, "share_of_its_oxygens_on_Hf": 0.57}}, "Si_O_Si_bridges": 42, "oxygens_on_one_Si": 12, "O_O_bonds": 0}, "structure_from_the_learned_potentials": {"cell_angstrom": [10.5, 10.5, 29.0], "elements": "O O Si Si O O O O O Si O O O Si Si Si O O Si O Si O O Si O Si O Si O O O O O O O Si Si O Si O Si Si Si O O O Si Si O Si O O O O Si O O Si O O O O O O Si O O O O O Si O Hf O O O O Hf Hf Hf O O O O O Hf O Hf O Hf O O O O Hf Hf O O Hf O O O Hf Hf Hf O O O O Hf O O Hf O O Hf Hf O O O O O O O O Hf O Hf O O O O Hf O O O Hf Hf O Hf O O Hf O In O O In O O In O O O O O Ga O Ga O Ga In O Ga", "tags": "01011100010100111110101100111011011000000010000101000001101110110101001122121222111121212111222212121112122211222112112212211112111212212221121211111111111111111111", "positions_angstrom": [[4.548, 9.423, 6.451], [9.992, 3.642, 9.349], [1.286, 8.733, 9.06], [0.437, 2.453, 9.95], [4.976, 7.535, 13.87], [3.606, 0.178, 10.448], [8.358, 1.677, 8.621], [8.595, 7.397, 7.914], [8.01, 4.345, 7.726], [4.369, 5.881, 10.386], [7.079, 8.586, 5.961], [9.906, 1.828, 11.066], [4.397, 6.359, 8.838], [4.321, 5.8, 7.341], [6.271, 5.256, 16.102], [3.727, 7.499, 12.849], [8.974, 8.56, 10.459], [7.489, 5.675, 12.381], [9.084, 5.743, 11.806], [0.946, 1.65, 8.603], [9.361, 7.349, 9.382], [2.76, 8.645, 8.372], [5.932, 1.225, 9.84], [8.955, 2.856, 11.896], [8.089, 6.135, 5.735], [7.242, 4.876, 6.382], [9.768, 9.987, 15.851], [4.333, 1.504, 9.891], [6.069, 5.843, 17.66], [6.336, 0.711, 5.479], [4.345, 7.143, 11.367], [3.149, 4.966, 10.928], [6.229, 2.314, 7.518], [5.846, 3.858, 13.021], [7.634, 3.369, 11.07], [0.662, 1.818, 6.992], [0.393, 9.435, 6.385], [3.767, 2.085, 8.453], [6.037, 2.273, 5.921], [2.039, 2.406, 6.416], [8.977, 3.139, 8.19], [6.831, 1.205, 8.519], [2.523, 10.097, 11.543], [0.237, 0.528, 6.086], [6.647, 10.227, 7.898], [4.456, 2.57, 5.78], [3.451, 2.866, 7.035], [8.972, 8.532, 12.118], [1.895, 8.942, 5.943], [2.98, 3.491, 11.573], [9.952, 2.892, 6.907], [6.951, 3.549, 5.409], [3.434, 4.455, 7.318], [9.718, 8.455, 5.792], [8.378, 7.651, 6.327], [4.228, 2.622, 11.046], [1.663, 2.958, 10.827], [3.227, 8.516, 6.798], [7.495, 8.46, 12.778], [9.725, 4.308, 12.214], [3.075, 8.957, 12.562], [3.613, 6.975, 6.471], [8.399, 2.122, 13.2], [5.736, 5.029, 10.543], [6.135, 9.835, 6.4], [8.952, 5.999, 10.207], [0.512, 7.299, 9.236], [9.641, 9.792, 12.889], [0.296, 9.447, 7.998], [5.799, 5.492, 6.775], [6.575, 4.388, 11.737], [1.404, 9.441, 10.518], [1.522, 0.139, 22.061], [5.357, 8.893, 21.582], [8.616, 5.285, 18.113], [0.154, 0.143, 23.534], [0.624, 4.592, 17.727], [9.359, 1.889, 23.161], [1.521, 7.139, 22.06], [9.359, 8.887, 23.164], [9.436, 8.406, 17.724], [1.274, 3.629, 19.959], [4.627, 10.078, 17.388], [6.476, 0.245, 20.002], [5.402, 7.142, 23.54], [9.042, 0.595, 14.255], [8.214, 0.139, 23.59], [5.352, 9.2, 19.307], [2.634, 1.889, 21.778], [10.229, 5.202, 19.468], [4.018, 3.778, 19.718], [6.422, 1.732, 17.836], [0.154, 7.142, 23.535], [8.214, 3.64, 23.588], [4.106, 8.888, 23.165], [6.77, 7.139, 22.066], [3.767, 2.075, 17.914], [0.106, 5.395, 21.577], [2.51, 3.651, 18.294], [7.882, 1.889, 21.778], [1.248, 1.854, 17.967], [9.237, 7.107, 19.855], [7.743, 3.372, 18.142], [1.521, 3.639, 22.06], [8.414, 10.267, 17.374], [8.213, 7.138, 23.591], [5.402, 0.141, 23.539], [7.883, 5.39, 21.777], [3.938, 0.165, 19.722], [5.145, 1.924, 19.49], [7.884, 8.888, 21.778], [5.402, 3.641, 23.54], [4.106, 5.389, 23.166], [4.803, 4.816, 15.43], [2.224, 0.058, 15.996], [4.107, 1.888, 23.167], [7.87, 7.131, 18.392], [1.651, 8.962, 18.14], [0.107, 8.894, 21.578], [5.356, 5.394, 21.583], [1.24, 6.926, 19.713], [0.154, 3.64, 23.533], [2.961, 3.64, 23.588], [7.356, 0.395, 15.64], [4.542, 1.684, 15.022], [10.386, 1.747, 19.486], [2.634, 6.502, 13.512], [6.771, 0.138, 22.067], [9.307, 0.009, 19.229], [6.503, 3.657, 19.75], [7.113, 3.895, 16.278], [2.962, 0.139, 23.589], [2.716, 0.304, 18.078], [0.106, 1.894, 21.576], [2.635, 8.89, 21.774], [1.246, 0.156, 19.942], [9.358, 5.389, 23.162], [6.77, 3.64, 22.066], [5.355, 1.894, 21.582], [4.95, 5.6, 19.403], [2.011, 0.747, 12.529], [2.961, 7.139, 23.588], [0.035, 8.787, 19.476], [2.634, 5.39, 21.776], [0.975, 8.891, 16.081], [1.916, 7.104, 16.41], [3.332, 5.476, 17.978], [2.317, 1.468, 14.416], [9.706, 7.073, 12.496], [7.08, 6.404, 15.303], [0.218, 2.984, 16.375], [4.053, 7.522, 19.233], [0.146, 1.81, 14.707], [9.146, 1.963, 17.516], [9.207, 3.41, 19.695], [6.948, 8.962, 17.948], [5.59, 0.841, 16.337], [2.227, 3.584, 15.918], [6.703, 7.12, 13.66], [3.032, 3.378, 13.236], [2.472, 7.159, 18.276], [2.75, 5.54, 15.306], [6.486, 7.135, 19.898], [4.694, 3.324, 14.245]]}, "structure_after_r2SCAN": {"cell_angstrom": [10.5, 10.5, 29.0], "elements": "O O Si Si O O O O O Si O O O Si Si Si O O Si O Si O O Si O Si O Si O O O O O O O Si Si O Si O Si Si Si O O O Si Si O Si O O O O Si O O Si O O O O O O Si O O O O O Si O Hf O O O O Hf Hf Hf O O O O O Hf O Hf O Hf O O O O Hf Hf O O Hf O O O Hf Hf Hf O O O O Hf O O Hf O O Hf Hf O O O O O O O O Hf O Hf O O O O Hf O O O Hf Hf O Hf O O Hf O In O O In O O In O O O O O Ga O Ga O Ga In O Ga", "tags": "01011100010100111110101100111011011000000010000101000001101110110101001122121222111121212111222212121112122211222112112212211112111212212221121211111111111111111111", "positions_angstrom": [[4.548, 9.423, 6.451], [9.997, 3.656, 9.324], [1.286, 8.733, 9.06], [0.441, 2.478, 9.918], [5.073, 7.719, 13.78], [3.643, 0.167, 10.356], [8.358, 1.677, 8.621], [8.595, 7.397, 7.914], [8.01, 4.345, 7.726], [4.424, 5.939, 10.37], [7.079, 8.586, 5.961], [9.936, 1.812, 11.016], [4.397, 6.359, 8.838], [4.321, 5.8, 7.341], [6.164, 5.015, 15.717], [3.823, 7.61, 12.766], [8.932, 8.46, 10.433], [7.498, 5.724, 12.285], [9.11, 5.663, 11.763], [0.946, 1.65, 8.603], [9.373, 7.284, 9.354], [2.76, 8.645, 8.372], [5.951, 1.26, 9.85], [8.917, 2.785, 11.824], [8.089, 6.135, 5.735], [7.242, 4.876, 6.382], [9.622, 9.779, 15.507], [4.348, 1.52, 9.87], [5.898, 5.46, 17.288], [6.336, 0.711, 5.479], [4.51, 7.216, 11.322], [3.158, 5.073, 10.843], [6.229, 2.314, 7.518], [5.97, 3.755, 12.886], [7.713, 3.438, 10.916], [0.662, 1.818, 6.992], [0.393, 9.435, 6.385], [3.767, 2.085, 8.453], [6.037, 2.273, 5.921], [2.039, 2.406, 6.416], [8.977, 3.139, 8.19], [6.831, 1.205, 8.519], [2.547, 10.146, 11.455], [0.237, 0.528, 6.086], [6.647, 10.227, 7.898], [4.456, 2.57, 5.78], [3.451, 2.866, 7.035], [9.147, 8.448, 12.058], [1.895, 8.942, 5.943], [2.965, 3.596, 11.452], [9.952, 2.892, 6.907], [6.951, 3.549, 5.409], [3.434, 4.455, 7.318], [9.718, 8.455, 5.792], [8.378, 7.651, 6.327], [4.189, 2.658, 10.996], [1.63, 3.104, 10.746], [3.227, 8.516, 6.798], [7.769, 8.556, 12.948], [9.675, 4.223, 12.276], [3.135, 9.049, 12.49], [3.613, 6.975, 6.471], [8.198, 1.915, 12.949], [5.746, 5.022, 10.47], [6.135, 9.835, 6.4], [9.016, 5.916, 10.166], [0.512, 7.299, 9.236], [9.947, 9.697, 12.665], [0.296, 9.447, 7.998], [5.799, 5.492, 6.775], [6.629, 4.4, 11.628], [1.41, 9.446, 10.495], [1.32, -0.148, 21.543], [5.155, 8.606, 21.064], [8.433, 4.995, 17.615], [-0.048, -0.145, 23.016], [0.424, 4.372, 17.237], [9.157, 1.601, 22.644], [1.319, 6.852, 21.542], [9.157, 8.6, 22.646], [9.191, 8.105, 17.238], [1.065, 3.351, 19.45], [4.426, 9.806, 16.936], [6.281, -0.042, 19.462], [5.2, 6.855, 23.022], [8.866, 0.327, 13.922], [8.012, -0.149, 23.072], [5.134, 8.909, 18.808], [2.432, 1.602, 21.26], [10.01, 4.936, 18.983], [3.807, 3.504, 19.205], [6.157, 1.537, 17.343], [-0.048, 6.854, 23.017], [8.012, 3.352, 23.071], [3.904, 8.6, 22.647], [6.568, 6.852, 21.548], [3.512, 1.772, 17.445], [-0.096, 5.107, 21.059], [2.294, 3.37, 17.794], [7.68, 1.602, 21.26], [0.994, 1.59, 17.461], [9.017, 6.824, 19.358], [7.514, 3.108, 17.702], [1.319, 3.352, 21.543], [8.185, 9.961, 16.96], [8.011, 6.851, 23.073], [5.2, -0.146, 23.021], [7.681, 5.103, 21.259], [3.724, -0.128, 19.251], [4.91, 1.637, 18.996], [7.682, 8.601, 21.26], [5.2, 3.354, 23.022], [3.904, 5.101, 22.648], [4.697, 4.682, 15.048], [2.069, -0.223, 15.563], [3.905, 1.6, 22.649], [7.647, 6.83, 17.881], [1.422, 8.658, 17.624], [-0.095, 8.606, 21.06], [5.154, 5.106, 21.065], [1.033, 6.633, 19.209], [-0.048, 3.353, 23.015], [2.759, 3.352, 23.071], [7.153, 0.1, 15.242], [4.409, 1.497, 14.628], [10.156, 1.461, 18.987], [2.729, 6.574, 13.309], [6.569, -0.149, 21.549], [9.1, -0.298, 18.783], [6.303, 3.34, 19.313], [6.987, 3.64, 15.774], [2.76, -0.149, 23.071], [2.46, 0.021, 17.634], [-0.096, 1.606, 21.058], [2.433, 8.602, 21.256], [1.048, -0.121, 19.414], [9.156, 5.102, 22.645], [6.568, 3.352, 21.548], [5.153, 1.607, 21.064], [4.705, 5.338, 18.941], [2.042, 0.875, 12.324], [2.759, 6.851, 23.07], [-0.188, 8.48, 18.962], [2.432, 5.102, 21.258], [0.832, 8.619, 15.526], [1.623, 6.77, 15.917], [3.12, 5.197, 17.455], [2.156, 1.413, 14.269], [9.8, 6.966, 12.444], [7.041, 6.272, 15.161], [-0.11, 2.822, 15.961], [3.817, 7.243, 18.71], [-0.079, 1.616, 14.351], [8.882, 1.674, 17.099], [9.002, 3.143, 19.213], [6.713, 8.643, 17.451], [5.394, 0.544, 15.9], [2.016, 3.285, 15.514], [6.762, 7.193, 13.602], [3.026, 3.556, 13.09], [2.235, 6.864, 17.746], [2.604, 5.242, 14.853], [6.263, 6.853, 19.404], [4.703, 3.138, 13.94]]}, "run_times": ["melt and quench of 2 cells with the learned potential PET-MAD, 64 runs (164 atoms): 2,065 to 4,685 s each on 4 vCPUs (AMD EPYC, Intel Xeon).", "r²SCAN relaxation, 128 runs (164 atoms): 97 to 764 s each on 16 vCPUs (AMD EPYC, Intel Xeon).", "HSE06 single point, 4 runs (164 atoms): 404 to 773 s each on 16 vCPUs (AMD EPYC, Intel Xeon)."]}